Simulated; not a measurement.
{"material": "amorphous SiO₂/largely crystalline HfO₂ with an oxide layer of 50% Mg and 50% V, at 3.6×10¹⁴ cations/cm²", "family": "thinner and thicker dipole layers between amorphous silica and largely crystalline hafnia", "design": {"dopant": "V", "codopant": "Mg", "share": 50, "cations": 4}, "added_cations_1e14_per_cm2": {"Mg": 1.81, "V": 1.81}, "method": "Learned potentials made this structure. NEP89 quenched the two films, and PET-MAD relaxed them, and then, with every mass set to 25 u, melted the middle of the stack at 5000 K, held it at 3200 K for 4.5 ps, cooled it to 1400 K in 9 ps and then to 100 K, and relaxed it. r²SCAN at 500 eV (PAW, Γ point, dipole correction) then relaxed it for up to 12 steps, towards 0.12 eV/Å. Atoms tagged 0 stayed where the potentials put them, and those tagged 2 moved as one body. The undoped stacks' and crystalline oxides' values were calculated beforehand in the DFT code, with the same PAW files. A threshold shift is the vacuum step of a blank, which is the same stack with a layer of HfO₂, less this stack's. The blank's layer has as many cations as this one. What HSE06 adds to the blank is taken from a blank with eight. No cell was tested for whether bonds still join the silica to the hafnia.", "check_against_measurements": "At this dose the method failed its check. With La, Al and Y, mean shifts from the blank were 0.165 V off, where predicting no shift gives 0.166, though the three came out in the measured order. From the stack with no layer, which wasn't the check's zero, they were 0.05 V off. The measured values were interpolated or scaled from other doses, and the other elements and quantities are unchecked at this one. Measured with Mg alone, in other stacks: −0.2 V (Ritzenthaler et al., ICICDT 2015) and −0.5 V (Sato et al., VLSI Symposium 2008), both at unknown doses. No measured shift was compared for V.", "limits": "There is no silicon channel, gate metal or fixed charge, and the layer was put at the interface by hand. The potentials have no explicit long-range electrostatics. PET-MAD's energies favour large dipoles more than r²SCAN's do, so it probably exaggerates differences between layers. The slab's free faces can set its gap. The melt's height is fixed by an assumed volume for each oxide, which the added thickness mostly repeats.", "note": "This is one small glass. Its step scatters from glass to glass by 0.6 to 1.2 V, depending on the layer, so only the mean of many is a prediction. A state's shares are as the DFT code divides it among the atoms, and another division would give other shares.", "zero_of_the_shifts": "The blank only adds HfO₂ to HfO₂, which should shift nothing, yet its vacuum step lies 0.21 ± 0.05 V from that of the stack with no layer, for an unknown cause. So the zero of these shifts is unsure by about that much, and those from the blank were mostly more negative than the measured ones. This layer's mean shift is negative from the blank and positive from the stack with no layer, so the calculation doesn't show which way it moves a threshold.", "threshold_shift_of_all_cells_V": {"mean": -0.188, "standard_error": 0.069, "cells": 125, "mean_from_the_stack_with_no_layer": 0.022}, "r2SCAN": {"vacuum_step_hafnia_less_silica_eV": -0.893, "slab_gap_eV": 2.113, "highest_filled_state_shares": {"O": 0.93, "Si": 0.0, "Hf": 0.07, "Mg": 0.0, "V": 0.0}, "lowest_empty_state_shares": {"O": 0.23, "Si": 0.0, "Hf": 0.02, "Mg": 0.01, "V": 0.74}, "threshold_shift_V": -0.504, "largest_force_left_eV_per_angstrom": 0.092, "dopants": {"Mg": {"effective_coordination_number": 4.64, "oxygen_bond_angstrom": 2.051, "share_of_its_oxygens_on_Si": 0.5, "share_of_its_oxygens_on_Hf": 0.7}, "V": {"effective_coordination_number": 4.13, "oxygen_bond_angstrom": 1.744, "share_of_its_oxygens_on_Si": 0.12, "share_of_its_oxygens_on_Hf": 0.62}}, "Si_O_Si_bridges": 44, "oxygens_on_one_Si": 8, "O_O_bonds": 0}, "structure_from_the_learned_potentials": {"cell_angstrom": [10.5, 10.5, 28.0], "elements": "O Si Si Si O O O Si O O O Si Si O Si O Si Si Si O Si O O Si O O O Si Si O O O O O Si O O Si O O Si O O O O Si O O Si O O O O Si O Si O O O Si Si O O Si O O O O O O O O O O O O O O O Hf O O O Hf O O O Hf O O Hf O Hf O O O O Hf O O O Hf O O Hf O O Hf Hf Hf O O O Hf O Hf O O O O O Hf Hf Hf Hf O O O Hf Hf O O Hf O O O Hf Hf Hf O Hf O O O O O Mg O O O O V Mg O V", "tags": "00111100000110111001000110100110001110100111110011010100111110001101111012212111111212121221211121122221122121122121221212122111122212221121222111111111111", "positions_angstrom": [[3.377, 3.662, 6.091], [4.443, 4.417, 7.075], [7.085, 6.42, 9.316], [3.479, 0.233, 12.66], [7.469, 4.266, 12.57], [2.053, 5.035, 11.644], [4.053, 10.207, 8.539], [3.452, 9.07, 7.537], [10.32, 10.194, 5.904], [0.429, 7.787, 7.188], [9.6, 4.135, 7.402], [4.602, 7.963, 13.008], [4.935, 0.238, 9.765], [0.727, 4.237, 5.447], [3.126, 1.426, 15.436], [4.362, 0.307, 11.308], [0.269, 7.349, 11.553], [1.226, 7.245, 8.536], [0.24, 4.218, 8.521], [5.553, 3.649, 14.313], [5.361, 7.169, 7.019], [0.87, 9.965, 8.359], [9.397, 2.346, 5.414], [6.88, 8.882, 10.956], [0.887, 1.334, 10.054], [4.699, 8.564, 6.632], [7.676, 2.269, 10.988], [9.644, 3.925, 5.815], [10.428, 0.563, 9.034], [1.484, 7.282, 12.649], [9.119, 0.283, 9.942], [4.219, 6.012, 6.952], [7.773, 5.666, 8.047], [6.551, 6.678, 6.027], [1.616, 1.979, 11.3], [5.141, 1.767, 9.335], [10.401, 3.862, 10.037], [0.819, 9.331, 6.859], [3.909, 1.008, 14.034], [2.749, 7.837, 8.374], [1.814, 3.294, 6.294], [7.684, 7.617, 10.287], [2.001, 0.796, 12.329], [3.416, 9.133, 12.988], [3.773, 2.506, 16.416], [2.4, 5.972, 12.951], [6.019, 4.172, 6.682], [0.948, 5.666, 8.632], [8.482, 0.862, 11.352], [6.208, 9.767, 9.778], [9.992, 1.498, 7.781], [9.858, 8.532, 12.063], [1.41, 1.772, 5.883], [4.321, 3.044, 9.911], [2.364, 9.515, 6.408], [7.235, 5.285, 6.537], [2.788, 7.307, 16.417], [2.914, 2.694, 10.648], [0.73, 7.696, 10.028], [0.522, 4.498, 11.413], [6.889, 3.744, 11.182], [4.112, 3.984, 8.599], [5.928, 7.349, 8.547], [10.37, 1.303, 6.2], [7.001, 5.066, 10.218], [0.681, 3.043, 12.219], [1.483, 3.366, 7.892], [7.578, 10.063, 11.836], [3.931, 6.514, 12.827], [10.109, 5.813, 11.668], [5.276, 3.544, 11.117], [8.346, 4.826, 5.42], [2.068, 5.297, 14.379], [3.407, 5.428, 20.769], [10.406, 0.177, 20.766], [9.514, 0.934, 12.627], [6.905, 7.955, 20.579], [3.601, 5.273, 17.557], [6.702, 9.406, 16.617], [3.493, 7.148, 18.307], [5.406, 6.607, 19.016], [9.606, 0.502, 15.307], [8.739, 3.838, 18.286], [10.406, 3.954, 22.155], [1.914, 1.479, 18.872], [8.655, 2.66, 22.526], [7.558, 1.83, 16.846], [1.656, 1.29, 21.048], [10.194, 3.202, 16.328], [5.155, 7.912, 22.534], [3.407, 3.952, 22.151], [8.107, 9.675, 18.783], [5.158, 1.289, 21.049], [1.07, 9.311, 14.768], [1.655, 6.686, 18.996], [1.712, 3.882, 17.874], [3.405, 2.701, 20.565], [10.405, 7.632, 18.313], [3.081, 10.485, 16.344], [1.66, 5.1, 22.585], [3.406, 0.174, 20.763], [8.656, 6.546, 21.066], [1.655, 2.66, 22.519], [9.844, 8.976, 16.924], [6.83, 7.808, 15.281], [8.656, 10.357, 22.582], [10.407, 5.43, 20.773], [6.64, 8.365, 18.482], [10.405, 9.209, 22.161], [0.814, 10.379, 16.51], [6.88, 6.904, 17.063], [5.156, 2.659, 22.521], [10.399, 2.705, 20.567], [7.052, 5.175, 18.29], [5.157, 5.099, 22.584], [9.848, 9.624, 13.729], [10.397, 7.956, 20.58], [8.653, 7.914, 22.541], [8.575, 6.743, 18.958], [6.905, 2.703, 20.566], [6.735, 6.098, 14.284], [8.656, 1.293, 21.051], [8.361, 10.474, 16.996], [5.158, 6.541, 21.062], [6.908, 3.952, 22.154], [8.445, 3.204, 14.634], [10.066, 1.004, 17.839], [7.248, 4.535, 16.317], [3.335, 10.475, 18.482], [3.406, 9.208, 22.158], [6.908, 5.428, 20.771], [1.657, 10.355, 22.579], [0.128, 2.842, 18.354], [5.155, 10.355, 22.58], [1.653, 7.913, 22.533], [8.658, 5.101, 22.586], [1.857, 5.437, 16.408], [3.78, 3.242, 18.308], [6.906, 9.207, 22.16], [1.637, 9.244, 18.144], [1.656, 6.542, 21.063], [6.907, 0.175, 20.766], [3.404, 7.953, 20.577], [5.584, 3.957, 18.557], [4.724, 1.342, 18.869], [1.529, 1.591, 15.225], [2.983, 8.737, 15.125], [4.641, 8.94, 18.334], [0.164, 6.275, 16.898], [5.768, 8.212, 11.948], [4.979, 8.226, 14.568], [8.411, 3.223, 16.431], [10.23, 2.203, 14.343], [8.357, 8.645, 14.459], [6.947, 4.377, 14.261]]}, "structure_after_r2SCAN": {"cell_angstrom": [10.5, 10.5, 28.0], "elements": "O Si Si Si O O O Si O O O Si Si O Si O Si Si Si O Si O O Si O O O Si Si O O O O O Si O O Si O O Si O O O O Si O O Si O O O O Si O Si O O O Si Si O O Si O O O O O O O O O O O O O O O Hf O O O Hf O O O Hf O O Hf O Hf O O O O Hf O O O Hf O O Hf O O Hf Hf Hf O O O Hf O Hf O O O O O Hf Hf Hf Hf O O O Hf Hf O O Hf O O O Hf Hf Hf O Hf O O O O O Mg O O O O V Mg O V", "tags": "00111100000110111001000110100110001110100111110011010100111110001101111012212111111212121221211121122221122121122121221212122111122212221121222111111111111", "positions_angstrom": [[3.377, 3.662, 6.091], [4.443, 4.417, 7.075], [7.106, 6.452, 9.291], [3.653, 0.303, 12.529], [7.715, 4.258, 12.38], [2.155, 5.096, 11.502], [4.053, 10.207, 8.539], [3.452, 9.07, 7.537], [10.32, 10.194, 5.904], [0.429, 7.787, 7.188], [9.6, 4.135, 7.402], [4.769, 8.006, 12.825], [5.052, 0.282, 9.637], [0.727, 4.237, 5.447], [3.54, 1.65, 15.249], [4.522, 0.365, 11.182], [0.319, 7.388, 11.56], [1.226, 7.245, 8.536], [0.24, 4.218, 8.521], [5.844, 4.209, 14.18], [5.361, 7.169, 7.019], [0.87, 9.965, 8.359], [9.397, 2.346, 5.414], [6.977, 8.939, 10.769], [0.855, 1.356, 10.066], [4.699, 8.564, 6.632], [7.687, 2.262, 10.826], [9.644, 3.925, 5.815], [10.428, 0.563, 9.034], [1.636, 7.358, 12.531], [9.096, 0.213, 9.847], [4.219, 6.012, 6.952], [7.773, 5.666, 8.047], [6.551, 6.678, 6.027], [1.672, 1.983, 11.264], [5.212, 1.81, 9.193], [10.425, 3.882, 10.052], [0.819, 9.331, 6.859], [4.192, 1.164, 13.8], [2.749, 7.837, 8.374], [1.814, 3.294, 6.294], [7.82, 7.673, 10.142], [2.118, 0.779, 12.253], [3.621, 9.21, 12.883], [4.261, 2.723, 16.174], [2.54, 6.034, 12.805], [6.019, 4.172, 6.682], [0.948, 5.666, 8.632], [8.494, 0.873, 11.235], [6.345, 9.84, 9.574], [9.992, 1.498, 7.781], [9.92, 8.547, 12.15], [1.41, 1.772, 5.883], [4.378, 3.03, 9.876], [2.364, 9.515, 6.408], [7.235, 5.285, 6.537], [3.096, 7.478, 16.177], [2.966, 2.66, 10.581], [0.69, 7.72, 10.006], [0.617, 4.543, 11.382], [6.944, 3.744, 11.091], [4.112, 3.984, 8.599], [5.928, 7.349, 8.547], [10.37, 1.303, 6.2], [6.924, 5.13, 10.201], [0.837, 3.098, 12.217], [1.483, 3.366, 7.892], [7.568, 10.101, 11.743], [4.069, 6.57, 12.687], [10.21, 5.837, 11.723], [5.333, 3.491, 11.099], [8.346, 4.826, 5.42], [2.218, 5.329, 14.217], [3.774, 5.645, 20.503], [10.772, 0.394, 20.5], [9.627, 0.988, 12.378], [7.272, 8.173, 20.312], [3.957, 5.478, 17.315], [6.897, 9.639, 16.391], [3.843, 7.344, 18.054], [5.786, 6.818, 18.748], [10.078, 0.865, 15.078], [9.038, 4.009, 18.07], [10.773, 4.171, 21.888], [2.249, 1.655, 18.563], [9.022, 2.878, 22.26], [7.883, 1.998, 16.512], [2.023, 1.508, 20.782], [10.54, 3.548, 16.14], [5.522, 8.13, 22.268], [3.774, 4.17, 21.885], [8.497, 9.863, 18.398], [5.525, 1.507, 20.782], [1.465, 9.62, 14.608], [1.999, 6.876, 18.725], [2.082, 4.084, 17.674], [3.772, 2.919, 20.299], [10.76, 7.886, 18.067], [3.49, 10.716, 16.143], [2.027, 5.318, 22.319], [3.773, 0.392, 20.497], [9.023, 6.763, 20.8], [2.022, 2.877, 22.253], [10.292, 9.248, 16.686], [7.174, 8.07, 15.046], [9.023, 10.574, 22.316], [10.774, 5.647, 20.507], [6.999, 8.596, 18.216], [10.772, 9.427, 21.895], [1.209, 10.683, 16.389], [7.256, 7.139, 16.776], [5.523, 2.876, 22.254], [10.766, 2.923, 20.301], [7.394, 5.411, 18.069], [5.524, 5.317, 22.318], [10.236, 9.921, 13.594], [10.764, 8.174, 20.314], [9.02, 8.131, 22.274], [8.925, 6.956, 18.703], [7.272, 2.921, 20.3], [7.476, 6.41, 13.986], [9.022, 1.511, 20.785], [8.682, 10.605, 16.541], [5.525, 6.759, 20.796], [7.274, 4.17, 21.888], [8.821, 3.484, 14.444], [10.346, 1.264, 17.58], [7.566, 4.738, 16.117], [3.74, 10.677, 18.262], [3.773, 9.426, 21.892], [7.275, 5.646, 20.504], [2.024, 10.573, 22.313], [0.468, 3.055, 18.122], [5.522, 10.573, 22.314], [2.02, 8.131, 22.266], [9.025, 5.319, 22.32], [2.13, 5.629, 16.24], [4.161, 3.473, 18.058], [7.273, 9.425, 21.894], [2.047, 9.44, 17.94], [2.023, 6.76, 20.796], [7.274, 0.393, 20.5], [3.771, 8.171, 20.311], [5.937, 4.19, 18.367], [5.106, 1.554, 18.629], [1.955, 1.908, 15.118], [3.305, 8.958, 14.988], [4.986, 9.128, 18.112], [0.454, 6.514, 16.67], [5.819, 8.203, 11.648], [5.297, 8.273, 14.332], [8.721, 3.434, 16.241], [10.716, 2.62, 14.332], [8.667, 9.26, 14.58], [7.349, 4.675, 14.064]]}, "run_times": ["melt and quench of 2 cells with the learned potential PET-MAD, 64 runs (155 atoms): 1,816 to 5,618 s each on 4 vCPUs (AMD EPYC, Intel Xeon).", "r²SCAN relaxation, 128 runs (155 atoms): 90 to 798 s each on 16 vCPUs (AMD EPYC, Intel Xeon).", "HSE06 single point, 4 runs (155 atoms): 434 to 780 s each on 16 vCPUs (AMD EPYC)."]}